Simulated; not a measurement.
{"formula": "La3Cu3Bi4", "space_group": "I-43d", "property": "point defect", "of": {"defect": "interstitial Bi"}, "method": {"name": "r²SCAN+rVV10 supercell at one k-point, searched from several starting structures in PBEsol, corrected for its size, and set against HSE06's band edges", "program": "VASP 6.6.1, with our DFT code for the band edges and the permittivity, and pydefect 0.10.1 for the correction", "known_error": "This sort of defect wasn't checked systematically, but donors' levels deeper than 0.1 eV were 0.4 eV from measured ones on average, and anion vacancies' 0.6 eV; formation energies were 0.5 eV off for Schottky and Frenkel pairs, nearly all in halides, and a like calculation of neutral oxygen vacancies was 0.8 eV off."}, "notes": ["Charges from +3 to −3 were calculated, in a supercell of 60 atoms whose images lie 10.0 Å apart. There, at one mean-value k-point, away from Γ, VASP relaxed 24 defect structures with PBEsol, and then, with r²SCAN+rVV10, the best at each charge that the defect held. A relaxation stops, often at its first step in the second functional, once it is predicted to gain under 4 meV more in the first or 8 meV in the second, and that gain is counted. One that runs out of steps may have up to 50 meV left. The size correction (after Kumagai and Oba) uses a static permittivity of 28, from our DFT code's perturbation theory with r²SCAN. That functional gives this crystal a direct gap of only 0.49 eV, so the permittivity is a rough one, from a coarse k-mesh that avoids the points of high symmetry.", "Only its likeliest places were calculated, so a lower one may have been missed. Only the nearest neighbours are listed, so longer bonds may be left out.", "The remaining notes are on the crystal's structure and ground state.", "The ground state's band edges weren't searched for again with spin–orbit coupling, so its gap with that may be too wide. The ground state's two gaps alone don't show whether spin–orbit coupling has inverted the bands.", "With spin–orbit coupling a gap in r²SCAN+rVV10 is usually too narrow, unless the bands are inverted, so it needn't be nearer the real one than the gap without."], "caution": "Some of these results are doubtful; see the notes after them.", "values": {"host_band_gap_eV": 0.54, "stable_charges": [1, 0], "transition_levels": [{"charges": "+1/0", "above_valence_band_eV": 0.53, "below_conduction_band_eV": 0.01, "kind": "shallow donor"}], "formation_energy_with_fermi_level_at_valence_band_top_eV": {"+1": 3.58, "0": 4.11}, "formation_energy_with_fermi_level_in_mid_gap_eV": 3.85, "growth_for_these_energies": {"favours_the_defect": "most", "chemical_potentials_from_elements_at_0_K_eV": {"Bi": -0.05}, "in_equilibrium_with": ["the phases into which the crystal would decompose, in its place", "solid LaBi₂ from our own calculations", "solid LaBi from the Materials Project"]}}, "structure": {"cell": {"a": 10.024}, "sites": [["La", "12a", 0.375, 0, 0.25], ["Cu", "12b", 0.875, 0, 0.25], ["Bi", "16c", 0.0805, 0.0805, 0.0805]], "relaxed_in": "r²SCAN+rVV10", "starting_structure": "a calculated one from the Materials Project"}, "ground_state": {"method": "r²SCAN+rVV10", "program": "our DFT code", "energy_above_hull_meV_per_atom": 8, "magnetic_order": "none"}, "notes_on_the_results": {"notes": ["Aligned by the mean electrostatic potential, HSE06's valence-band top lies 0.10 eV below r²SCAN+rVV10's, and its conduction-band bottom level with r²SCAN+rVV10's, whose gap is 0.43 eV with the supercell's settings. These values leave out spin–orbit coupling, which narrows the ground state's gap by 0.21 eV. Unless it is said below, a deep level stays put while those edges move, so its depth changes by that edge's shift.", "The level (+1/0) is shallow: no deeper state of its electron was found by a search that began in PBEsol, and a hydrogen-like model with a calculated band mass of 0.3 free-electron masses binds it by under 0.01 eV.", "At a charge of +1, it has 5 Bi at 2.98 to 3.62 Å, 3 La at 3.07 to 3.11 Å and 6 Cu at 3.34 to 3.55 Å, and one Bi atom has moved 1.5 Å away from it.", "These energies put the crystal 8 meV per atom above its competing phases of other formulas, which is within the functional's error, so it is taken as level with them, which narrows the chemical potentials' range or fixes them. From its element at 0 K, whatever else that would form, it costs 0.05 eV less.", "Much of the conduction-band bottom lies on La, whose 4f levels r²SCAN+rVV10 misplaces, so the defect's levels are less sure than usual.", "These further numbers aren't settled. A state at a charge of +2 isn't counted, since a carrier is too loosely held for this method to be trusted on its energy. If it is counted, then by r²SCAN+rVV10's own states, at +3, +2, +1 and −1, (+2/+1) lies 0.10 eV above the valence-band top. A carrier in a wide orbital is counted from its band edge there, and moves with it from r²SCAN to HSE06. The energy of so spread a hole depends on the cell. At its one k-point, the perfect crystal's highest filled level lies 0.14 eV below the valence-band top.", "With the Fermi level at the valence-band top, the formation energy is 6.51 eV at a charge of −1. By these runs that charge is never stable, and in a larger cell the defect may not keep it.", "The remaining notes are on the crystal's structure and ground state.", "In r²SCAN+rVV10, a gap as narrow as this crystal's is often half the real one, or less."]}, "run_times": {"this_property": ["Our DFT code, r²SCAN single point, 2 runs (20 atoms): 20 s (3×3×3 k-mesh) and 39 s (5×5×5 k-mesh) on 4 vCPUs (AMD EPYC).", "Our DFT code, r²SCAN single point with band energies (20 atoms, 4×4×4 k-mesh, bands at 20 k-points): 22 s on 16 vCPUs (AMD EPYC).", "Our DFT code, r²SCAN single point with band energies, 2 runs (20 atoms): 52 s (4×4×4 k-mesh, bands at 9 k-points) and 57 s (32 k-points, bands at 4 k-points) on 4 vCPUs.", "Our DFT code, HSE06 single point with band energies (20 atoms, 3×3×3 k-mesh, bands at 1 k-point): 3.3 min on 16 vCPUs (AMD EPYC).", "Our DFT code, r²SCAN DFPT permittivity and Born charges with their ground state (20 atoms, 3×3×3 k-mesh): 76 s on one H100 GPU.", "Our DFT code, r²SCAN DFPT Γ-point phonons with their ground state (20 atoms, 3×3×3 k-mesh): 2.3 min on one H100 GPU.", "pydefect, finite-size charge corrections, 27 runs: 2 to 3 s each on 4 vCPUs, summing to 60 s.", "Its runs, timed or not, include those on the perfect crystal, and any on an element, but not those behind its hull of competing phases."]}}